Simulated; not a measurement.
{"formula": "Y3InAl3", "space_group": "C2/m", "property": "Bader charges", "method": {"name": "r²SCAN, with Bader's analysis of the density", "program": "our DFT code", "known_error": "In our tests on over 100 crystals, our DFT code's and VASP's mean charges of an element differed by 0.01 e in the median, and by about 0.3 e at most, in perchlorates, where our DFT code's match a calculation with all the electrons."}, "notes": ["Sites are numbered by element in the order of the structure's list, and are given only where an element's atoms differ by 0.05 e or more.", "A Bader charge is not an oxidation state: in a salt it's usually smaller, and in an alloy it also counts how the atoms share the space.", "Our own script averages the atoms' charges, and gives any maximum of the density on a bond between two like atoms of a non-metal or metalloid to those atoms.", "Electrons between the atoms, as in an electride, count as an atom's unless the density has a maximum there."], "caution": "The crystal's structure or ground state is in some doubt; see the notes after the results.", "values": {"mean_charges_e": {"Y": 1.48, "In": -1.53, "Al": -0.97}, "charges_of_unlike_sites_e": {"Al1": -0.17, "Al2": -1.51, "Al3": -1.24}, "mean_basin_volumes_Å3": {"Y": 18.7, "In": 32.2, "Al": 27.7}}, "structure": {"cell": {"a": 11.134, "b": 4.495, "c": 14.522, "beta": 109.45}, "sites": [["Y", "4i", 0.0232, 0, 0.3757], ["Y", "4i", 0.106, 0, 0.9251], ["Y", "4i", 0.2355, 0, 0.2198], ["In", "4i", 0.2625, 0, 0.6107], ["Al", "4i", 0.3773, 0, 0.454], ["Al", "4i", 0.3941, 0, 0.9255], ["Al", "4i", 0.4777, 0, 0.7753]], "relaxed_in": "r²SCAN", "starting_structure": "a calculated one from the Alexandria database"}, "ground_state": {"method": "r²SCAN", "program": "our DFT code", "energy_above_hull_meV_per_atom": 79, "magnetic_order": "ferromagnetic", "kind_of_order_is_decided_in_this_method": false}, "notes_on_the_results": {"notes": ["The remaining notes are on the crystal's structure and ground state.", "The magnetic order is undecided, since the lowest states are too close to rank with confidence. DFT often gives a metal weak moments that the real one lacks, so this one's may not be real."]}, "run_times": {"this_property": ["Our DFT code, r²SCAN single point with Bader charges, 2 runs (14 atoms, 384 k-points, spin-polarised): 81 s to 2.0 min each on 16 vCPUs (AMD EPYC)."]}}